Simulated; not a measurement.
{"formula": "K6SnBr8", "space_group": "R-3", "property": "spin–orbit splittings at the band edges", "method": {"name": "r²SCAN with spin–orbit coupling", "program": "dft", "known_error": "In our tests on 11 semiconductors with no atom heavier than tellurium, r²SCAN's split-off energies were typically 5% under the measured ones (in Carrier and Wei, arXiv:cond-mat/0403409), while its gaps are usually too narrow, and its spin splittings have had only one test against measurement (Sakano et al., arXiv:1205.3005)."}, "notes": ["The bands, and so the gap, were made self-consistent with spin–orbit coupling, with no atom moved.", "The crystal has an inversion, which with time reversal keeps every level twofold, so no band's spins are split.", "Coordinates of k are in the reciprocal axes of the conventional cell.", "The remaining notes are on the crystal's structure and ground state.", "The gap of a halide in r²SCAN+rVV10 is typically 25 to 35% too narrow, by our tests.", "With spin–orbit coupling a gap in r²SCAN+rVV10 is usually too narrow, so it needn't be nearer the real one than the gap without."], "caution": "The crystal's structure or ground state is in some doubt; see the notes after the results.", "structure": {"cell": {"a": 9.607, "c": 19.312}, "sites": [["K", "18f", 0.0147, 0.4002, 0.9219], ["Sn", "3a", 0, 0, 0], ["Br", "6c", 0, 0, 0.3392], ["Br", "18f", 0.0093, 0.2586, 0.0883]], "relaxed_in": "r²SCAN+rVV10", "starting_structure": "a calculated one from the Alexandria database"}, "values": {"r²SCAN_gap_without_the_coupling_eV": 3.78, "r²SCAN_gap_with_the_coupling_eV": 3.65, "valence_top_at": "zone-boundary point k = (0, 0, 1.5)", "conduction_bottom_at": "zone-boundary point k = (0.5, 0, 0.5)", "valence_spin_splitting_meV": 0, "valence_spin_splitting_coefficient_α_eV_Å": 0, "conduction_spin_splitting_meV": 0, "conduction_spin_splitting_coefficient_α_eV_Å": 0}, "ground_state": {"method": "r²SCAN+rVV10", "program": "dft", "energy_above_hull_meV_per_atom": 32, "magnetic_order": "none"}, "notes_on_the_results": {"notes": ["Without the coupling, the conduction edge at the zone-boundary point k = (0.5, 0, 0.5) has three levels within 376 meV. With it, the second pair of levels there lies 358 meV higher than the first, and the third 557 meV higher. The closest fit to one threefold level has a split-off energy of 355 meV. That doesn't count as a value, since levels so far apart may be unrelated, and fit by chance.", "Without the coupling, the valence edge isn't a threefold level that lies clear of the other bands, so it gets no split-off energy.", "The remaining notes are on the crystal's structure and ground state.", "Another structure of this formula, one built by analogy in space group Fm-3m, lies 20 meV per atom below the crystal."]}, "run_times": {"this_property": ["r²SCAN single point, 2 runs (15 atoms): 7 s (3×3×3 k-mesh) and 25 s (80 k-points) on 4 vCPUs (Intel Xeon).", "r²SCAN single point with band energies, 2 runs (15 atoms, 3×3×3 k-mesh): 9 s (bands at 44 k-points) and 11 s (bands at 33 k-points) on 16 vCPUs (Intel Xeon).", "r²SCAN+SOC single point with band energies (15 atoms, 3×3×3 k-mesh, with a search for the band edges over many further k-points): 10 s on 16 vCPUs (Intel Xeon).", "Together these used 10 vCPU-minutes."]}}